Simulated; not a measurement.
{"material": "amorphous Dy₀.₇Y₀.₃O₁.₅ on 3C-SiC", "family": "amorphous insulators on silicon, germanium and other cubic channels", "design": {"channel": "3C-SiC", "host": "Dy", "guest": "Y", "share": 0.3, "nitrogen": 0}, "what": "one cell of amorphous Dy₀.₇Y₀.₃O₁.₅", "formula": "Dy28Y12O60", "method": "Quenched from the melt with the learned potential PET-MAD, which also gave the vibrations, and relaxed with its cell in r²SCAN (our DFT code). The gap with vibrations is from one snapshot, so its difference from the gap at rest is noisy. A gap is at Γ. It passes over one filled level for every 20 anions, and up to as many empty ones that are spread over fewer than ten atoms. The optical permittivity is from r²SCAN in VASP.", "check_against_measurements": {"summary": "This method failed its check, against internal photoemission from one group on 12 channels and photoemission from seven groups on silicon. Between channels, a change in the insulator's conduction edge over the channel's valence edge was 0.68 eV off (root mean square), where 0.5 was allowed and predicting no change gives 0.70. A change of insulator was 0.69 eV off for electrons, against 0.64, and 0.87 for holes, against 0.92. Without silica, both were about twice as far off as predicting no change. Against internal photoemission, the conduction edges of insulators other than silica lay 0.5 eV too low on silicon, on average, and 0.5 eV too high on germanium. Barriers for holes were 0.7 eV too high on average, and Al₂O₃'s and HfO₂'s on silicon 0.9 to 2.3 eV too high. Nine of the alloy channels weren't compared, SiGe among them. The channel's gap, which the barrier for electrons subtracts, is unchecked, as are the density, the permittivity and the bonds.", "properties": {}}, "known_limit": "Where our DFT code holds a lanthanide's 4f shell in the core, it uses pslibrary's PAW files with an added f projector. That projector was set by agreement with VASP, so a repeat in VASP isn't wholly independent.", "caveats": ["The learned potential treated Dy as Y. DFT has Dy with its 4f shell in the core, so the edges leave out any 4f levels.", "By our own rule, a cell is partly crystallised if its cations' strongest Bragg peak is over half a perfect crystal's. Glassy ones have 0.15 to 0.4 of it, and some lie between.", "The hybrid's gaps of these glasses can miss those of real films by about 2 eV either way. Silica's is 9.9 eV against a measured 8.9 (Afanas'ev and Stesmans, 2000)."], "quench_ps": 13.8, "partly_crystallised": false, "density_g_cm3": 6.867, "optical_permittivity_zz": 3.694, "gap_ev": {"r2scan": 3.665, "hse06": 4.663, "dielectric_dependent_pbe0": 5.577, "dielectric_dependent_pbe0_with_vibrations": 5.419}, "cations": {"Dy": {"anions_around": 5.893, "median_bond_angstrom": 2.269}, "Y": {"anions_around": 5.833, "median_bond_angstrom": 2.273}}, "largest_force_left_ev_angstrom": 0.02, "structure_from_learned_potential": {"lattice_angstrom": [[11.747, 0.0, 0.0], [0.0, 11.747, 0.0], [0.0, 0.0, 11.747]], "sites_fractional": [["O", 0.875, 0.7191, 0.3316], ["Dy", 0.4861, 0.6136, 0.0745], ["Dy", 0.6292, 0.0949, 0.2914], ["Dy", 0.6115, 0.3848, 0.2412], ["O", 0.3113, 0.6427, 0.9612], ["O", 0.1418, 0.4063, 0.8206], ["O", 0.762, 0.8595, 0.9181], ["Dy", 0.8484, 0.9036, 0.2753], ["Dy", 0.0132, 0.8006, 0.7044], ["Y", 0.7423, 0.2987, 0.7365], ["O", 0.9492, 0.385, 0.0824], ["O", 0.6617, 0.5497, 0.1283], ["Dy", 0.3576, 0.2924, 0.0859], ["Dy", 0.4506, 0.7687, 0.847], ["O", 0.7037, 0.4387, 0.8545], ["O", 0.4803, 0.3708, 0.3839], ["O", 0.0425, 0.732, 0.1181], ["O", 0.7053, 0.1568, 0.8435], ["Dy", 0.6326, 0.1815, 0.0117], ["O", 0.0811, 0.3241, 0.6046], ["Dy", 0.6917, 0.6607, 0.2832], ["Dy", 0.7055, 0.6265, 0.7858], ["O", 0.5539, 0.288, 0.6947], ["O", 0.2875, 0.1192, 0.0901], ["O", 0.1163, 0.6232, 0.6918], ["Y", 0.5174, 0.1213, 0.7742], ["O", 0.0295, 0.9305, 0.2967], ["Y", 0.4584, 0.3974, 0.5669], ["O", 0.1798, 0.8845, 0.6418], ["Dy", 0.0027, 0.4564, 0.7021], ["O", 0.4833, 0.2773, 0.9413], ["O", 0.249, 0.3306, 0.2888], ["Dy", 0.1026, 0.4153, 0.1981], ["O", 0.6114, 0.0076, 0.667], ["O", 0.2602, 0.882, 0.1571], ["O", 0.8313, 0.7463, 0.6886], ["O", 0.7266, 0.9659, 0.3898], ["Dy", 0.1476, 0.0458, 0.1873], ["O", 0.7479, 0.0586, 0.1425], ["O", 0.1098, 0.1556, 0.8076], ["O", 0.5152, 0.9473, 0.2094], ["Y", 0.0688, 0.7258, 0.303], ["Dy", 0.2427, 0.7144, 0.5613], ["O", 0.0613, 0.8246, 0.8892], ["Y", 0.0558, 0.2822, 0.9457], ["O", 0.5026, 0.0766, 0.4264], ["Dy", 0.5177, 0.4252, 0.8299], ["O", 0.6644, 0.7296, 0.4666], ["O", 0.4356, 0.4517, 0.1548], ["Dy", 0.2381, 0.2746, 0.7095], ["O", 0.0622, 0.106, 0.5304], ["O", 0.0227, 0.7682, 0.5097], ["Y", 0.6501, 0.9004, 0.0591], ["O", 0.7234, 0.4953, 0.3562], ["O", 0.02, 0.1511, 0.1015], ["O", 0.3349, 0.113, 0.7465], ["O", 0.2176, 0.0907, 0.3553], ["O", 0.1916, 0.3615, 0.0483], ["O", 0.875, 0.5052, 0.5715], ["Dy", 0.517, 0.6731, 0.5745], ["O", 0.509, 0.2131, 0.1947], ["O", 0.3576, 0.6878, 0.7071], ["O", 0.77, 0.7921, 0.1478], ["O", 0.9855, 0.3185, 0.3273], ["O", 0.5878, 0.5215, 0.6579], ["Dy", 0.3826, 0.2011, 0.3653], ["Dy", 0.3503, 0.5064, 0.3196], ["Dy", 0.9046, 0.7655, 0.9952], ["Y", 0.1309, 0.2516, 0.4402], ["O", 0.7254, 0.3147, 0.0956], ["Dy", 0.8342, 0.3651, 0.4421], ["Y", 0.8733, 0.2328, 0.1814], ["O", 0.596, 0.7731, 0.7251], ["Dy", 0.9668, 0.1549, 0.6751], ["O", 0.2235, 0.7978, 0.3902], ["Dy", 0.1231, 0.9496, 0.4648], ["O", 0.8535, 0.615, 0.9116], ["O", 0.4706, 0.6658, 0.2631], ["Dy", 0.3966, 0.9768, 0.058], ["Y", 0.5838, 0.931, 0.5063], ["O", 0.5411, 0.603, 0.8923], ["Dy", 0.1936, 0.7755, 0.0155], ["O", 0.5416, 0.0254, 0.9496], ["O", 0.3088, 0.8944, 0.9081], ["O", 0.4323, 0.8218, 0.4896], ["O", 0.1697, 0.5669, 0.2827], ["O", 0.8288, 0.2472, 0.584], ["O", 0.9251, 0.9733, 0.7091], ["Y", 0.8458, 0.6781, 0.5126], ["O", 0.4991, 0.7967, 0.029], ["O", 0.9202, 0.3193, 0.808], ["O", 0.3573, 0.4229, 0.7322], ["Dy", 0.251, 0.557, 0.8057], ["Dy", 0.7944, 0.4691, 0.0137], ["Dy", 0.7517, 0.9191, 0.7495], ["O", 0.3713, 0.5647, 0.4993], ["Y", 0.3906, 0.8292, 0.3049], ["O", 0.7373, 0.252, 0.3204], ["O", 0.309, 0.2734, 0.5285], ["Y", 0.2058, 0.994, 0.7916]]}, "structure_after_r2scan": {"lattice_angstrom": [[11.646, -0.011, 0.15], [-0.011, 11.635, -0.016], [0.15, -0.016, 11.739]], "sites_fractional": [["O", 0.8729, 0.7295, 0.3345], ["Dy", 0.4896, 0.6154, 0.0755], ["Dy", 0.6301, 0.0972, 0.2778], ["Dy", 0.6142, 0.3885, 0.2407], ["O", 0.3069, 0.6441, 0.9672], ["O", 0.1353, 0.3986, 0.823], ["O", 0.7689, 0.8628, 0.9133], ["Dy", 0.8622, 0.9024, 0.2597], ["Dy", 0.0057, 0.7855, 0.7054], ["Y", 0.745, 0.3096, 0.716], ["O", 0.951, 0.3869, 0.0825], ["O", 0.6654, 0.5499, 0.1299], ["Dy", 0.3667, 0.2927, 0.0836], ["Dy", 0.445, 0.764, 0.8495], ["O", 0.7003, 0.4313, 0.8553], ["O", 0.4815, 0.3804, 0.3826], ["O", 0.0269, 0.7838, 0.132], ["O", 0.7163, 0.1536, 0.8179], ["Dy", 0.6524, 0.1812, 0.9882], ["O", 0.0808, 0.3541, 0.5947], ["Dy", 0.6928, 0.6688, 0.2826], ["Dy", 0.705, 0.6155, 0.7749], ["O", 0.5558, 0.2889, 0.6871], ["O", 0.2955, 0.1224, 0.1134], ["O", 0.1121, 0.6178, 0.71], ["Y", 0.5166, 0.1206, 0.766], ["O", 0.0313, 0.9411, 0.3279], ["Y", 0.4525, 0.4002, 0.5662], ["O", 0.17, 0.8716, 0.6417], ["Dy", 0.9952, 0.4606, 0.7139], ["O", 0.4896, 0.2696, 0.9368], ["O", 0.2468, 0.3415, 0.2958], ["Dy", 0.1059, 0.4179, 0.1971], ["O", 0.6067, 0.0008, 0.6596], ["O", 0.2621, 0.8834, 0.1612], ["O", 0.8238, 0.7389, 0.6772], ["O", 0.7305, 0.966, 0.3673], ["Dy", 0.1485, 0.0424, 0.1975], ["O", 0.7484, 0.0643, 0.1244], ["O", 0.1042, 0.1465, 0.8199], ["O", 0.5157, 0.9514, 0.2036], ["Y", 0.07, 0.7336, 0.3158], ["Dy", 0.2278, 0.7005, 0.5644], ["O", 0.0602, 0.8185, 0.8869], ["Y", 0.0568, 0.279, 0.949], ["O", 0.5058, 0.0811, 0.419], ["Dy", 0.5132, 0.4211, 0.8266], ["O", 0.6619, 0.7308, 0.4682], ["O", 0.4381, 0.4531, 0.1547], ["Dy", 0.2256, 0.2658, 0.7021], ["O", 0.1084, 0.1218, 0.5787], ["O", 0.0274, 0.7127, 0.5139], ["Y", 0.6513, 0.9021, 0.0546], ["O", 0.7439, 0.5071, 0.3627], ["O", 0.022, 0.1451, 0.1092], ["O", 0.3322, 0.1096, 0.7445], ["O", 0.2179, 0.0975, 0.3618], ["O", 0.197, 0.3587, 0.0482], ["O", 0.8366, 0.4857, 0.6072], ["Dy", 0.5084, 0.6797, 0.5771], ["O", 0.509, 0.2234, 0.2003], ["O", 0.3504, 0.6847, 0.71], ["O", 0.7669, 0.7888, 0.1419], ["O", 0.9873, 0.3195, 0.3272], ["O", 0.5791, 0.5228, 0.658], ["Dy", 0.385, 0.206, 0.3598], ["Dy", 0.3502, 0.5121, 0.3181], ["Dy", 0.9023, 0.7657, 0.991], ["Y", 0.1337, 0.2622, 0.4448], ["O", 0.7268, 0.3138, 0.0933], ["Dy", 0.8374, 0.359, 0.4425], ["Y", 0.8745, 0.2354, 0.1806], ["O", 0.5935, 0.7682, 0.729], ["Dy", 0.9591, 0.1445, 0.692], ["O", 0.2227, 0.805, 0.4004], ["Dy", 0.1384, 0.9657, 0.4774], ["O", 0.8617, 0.6102, 0.8998], ["O", 0.4743, 0.6689, 0.2645], ["Dy", 0.3981, 0.9797, 0.0558], ["Y", 0.591, 0.9341, 0.4941], ["O", 0.5386, 0.5989, 0.8926], ["Dy", 0.1889, 0.781, 0.0206], ["O", 0.5473, 0.0266, 0.9425], ["O", 0.3024, 0.8968, 0.9123], ["O", 0.4369, 0.8297, 0.4853], ["O", 0.172, 0.5792, 0.265], ["O", 0.8417, 0.2313, 0.5758], ["O", 0.9229, 0.9617, 0.697], ["Y", 0.8356, 0.656, 0.5075], ["O", 0.4971, 0.799, 0.0277], ["O", 0.9171, 0.3095, 0.8096], ["O", 0.3505, 0.4142, 0.7345], ["Dy", 0.2473, 0.5507, 0.8148], ["Dy", 0.7946, 0.4684, 0.0091], ["Dy", 0.7443, 0.9104, 0.7421], ["O", 0.3646, 0.5681, 0.499], ["Y", 0.3914, 0.833, 0.306], ["O", 0.738, 0.2569, 0.3206], ["O", 0.3102, 0.2765, 0.526], ["Y", 0.2005, 0.9877, 0.7872]]}, "run_times": ["r²SCAN and HSE06 on the channel's crystal in our DFT code (8 atoms): 9 s on 16 vCPUs (AMD EPYC).", "melt, quench and vibrations of the glass with PET-MAD, 6 runs (100 atoms): 1,499 to 1,558 s each on 4 vCPUs (AMD EPYC).", "r²SCAN relaxation of the glass in our DFT code, 6 runs (100 atoms): 156 to 472 s each on 16 vCPUs (Intel Xeon).", "levels of the glass in our DFT code, once with HSE06 and twice with dielectric-dependent PBE0, 6 runs (100 atoms): 427 to 939 s each on 16 vCPUs (Intel Xeon).", "melt and quench of the insulator on the channel with PET-MAD, 10 runs (225 atoms): 623 to 1,046 s each on 16 vCPUs (AMD EPYC, Intel Xeon).", "r²SCAN relaxation of the stack in our DFT code, 10 runs (225 atoms): 120 to 270 s each on 16 vCPUs (AMD EPYC, Intel Xeon)."]}